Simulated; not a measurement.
{"formula": "Be2Ge2As3P", "space_group": "C2", "property": "point defect", "of": {"defect": "P on As's site", "site": ["As", "4c", 0.2501, 0.2428, 0.2199]}, "method": {"name": "r²SCAN supercell at one k-point, searched from several starting structures in PBEsol, corrected for its size, and set against HSE06's band edges", "program": "VASP 6.6.1, with our DFT code for the band edges and the permittivity, and pydefect 0.10.1 for the correction", "known_error": "This sort of defect wasn't checked systematically, but donors' levels deeper than 0.1 eV were 0.4 eV from measured ones on average, and anion vacancies' 0.6 eV; formation energies were 0.5 eV off for Schottky and Frenkel pairs, nearly all in halides, and a like calculation of neutral oxygen vacancies was 0.8 eV off."}, "notes": ["An electron that might trap itself beside it wasn't sought. Only the nearest neighbours are listed, so longer bonds may be left out."], "values": {"host_band_gap_eV": 1.33, "stable_charges": [0], "transition_levels": [], "formation_energy_with_fermi_level_at_valence_band_top_eV": {"0": 0.04}, "formation_energy_with_fermi_level_in_mid_gap_eV": 0.04, "growth_for_these_energies": {"favours_the_defect": "most", "chemical_potentials_from_elements_at_0_K_eV": {"P": -0.21, "As": -0.01}, "in_equilibrium_with": ["solid BeGeP₂ from the Materials Project"]}}, "structure": {"cell": {"a": 11.984, "b": 5.35, "c": 5.342, "beta": 116.46}, "sites": [["Be", "4c", 0.1216, 0, 0.8631], ["Ge", "4c", 0.1235, 0.4864, 0.379], ["As", "2a", 0, 0.7696, 0], ["As", "4c", 0.2501, 0.2428, 0.2199], ["P", "2b", 0, 0.2189, 0.5]], "relaxed_in": "r²SCAN", "starting_structure": "a calculated one from the Open Quantum Materials Database"}, "ground_state": {"method": "r²SCAN", "program": "our DFT code", "energy_above_hull_meV_per_atom": 3, "magnetic_order": "none"}, "notes_on_the_results": {"notes": ["Charges from +2 to −2 were calculated, in a supercell of 48 atoms whose images lie 10.0 Å apart. There, at one mean-value k-point, away from Γ, VASP relaxed 14 defect structures with PBEsol, and then, with r²SCAN, the best at each charge that the defect held. A relaxation stops, often at its first step in the second functional, once it is predicted to gain under 4 meV more in the first or 8 meV in the second, and that gain is counted. One that runs out of steps may have up to 50 meV left. The size correction (after Kumagai and Oba) uses a static permittivity of 11.7 to 12.0 by axis. Of two sites it is on the one that is lowest at a charge of 0, by 0.03 eV in PBEsol. Its other charges were started only there, and on another site its levels may differ.", "Aligned by the mean electrostatic potential, HSE06's valence-band top lies 0.21 eV below r²SCAN's, and its conduction-band bottom 0.18 eV above r²SCAN's, whose gap is 0.94 eV with the supercell's settings. Unless it is said below, a deep level stays put while those edges move, so its depth changes by that edge's shift.", "The defect is neutral at every Fermi level, with no level in the gap.", "At a charge of 0, it has 2 Be at 2.18 Å and 2 Ge at 2.35 Å, where As had 2 Be at 2.25 Å and 2 Ge at 2.42 Å.", "These energies put the crystal 3 meV per atom above its competing phases of other formulas, which is within the functional's error, so it is taken as level with them, which narrows the chemical potentials' range or fixes them.", "The remaining notes are on the crystal's structure and ground state.", "At its size, the gap in r²SCAN is typically 20 to 40% too narrow, by our tests, and can be under half the real one."]}, "run_times": {"this_property": ["Our DFT code, r²SCAN single point (8 atoms, 60 k-points): 11 s on 4 vCPUs (AMD EPYC).", "Our DFT code, HSE06 single point with band energies (8 atoms, 5×5×5 k-mesh, bands at 3 k-points): 99 s on 16 vCPUs (AMD EPYC).", "Our DFT code, r²SCAN single point with band energies (8 atoms, 135 k-points, bands at 4 k-points): 16 s on 4 vCPUs (AMD EPYC).", "Our DFT code, r²SCAN DFPT Γ-point phonons, permittivity and Born charges with their ground state (8 atoms, 128 k-points, 432-point k-mesh for the density and further k-points of its own for the field's response): 1.8 min on 16 vCPUs (AMD EPYC).", "pydefect, finite-size charge corrections, 12 runs: 1 to 3 s each on 4 vCPUs (AMD EPYC), summing to 28 s.", "Its runs, timed or not, include those on the perfect crystal, and any on an element, but not those behind its hull of competing phases."]}}